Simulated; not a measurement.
{"formula": "Sr2Ni(PO4)2", "space_group": "P2_1/c", "property": "magnetic ordering temperature, exchange couplings and magnons", "method": {"name": "r²SCAN+U (U = 2.4 eV on Ni) fit to collinear orders' energies, with a classical Monte Carlo", "program": "The DFT code and UppASD 6.0.2", "known_error": "On oxides and fluorides with a U it was mostly too low, and came within a quarter of the measured ordering temperature for 7 of 9 in our first test but only 1 of 11 in a second, where it gave 0.1 to 2 times the measured one, and it was far too high for a ferromagnetic iodide."}, "notes": ["These values belong to the calculated collinear order, which may well not be the real one, and another order would have others.", "The couplings are from the energies of collinear orders, with the relaxed crystal held. 12 runs were made, in cells of up to 156 atoms. The k-meshes have 9 to 12 points.", "The model leaves out anisotropy, which can hold a collinear order against a small gain.", "The Curie–Weiss temperature is much rougher than an ordering temperature, and can have the wrong sign where couplings compete.", "A coupling's neighbours are the number of such pairs that an atom of its first site has, on average.", "With the same couplings, quantum spins S would have mean-field and Curie–Weiss temperatures (S + 1)/S times as large as these classical ones.", "With a U the couplings and magnons may still be too strong. Classical spins order too low, which can hide that in the temperature.", "An element's sites are numbered as they come in the structure.", "The remaining notes are on the crystal's structure and ground state.", "In our tests on oxides of divalent Mn or Ni, the gap in r²SCAN with a U was mostly too narrow, by up to 1.8 eV.", "r²SCAN+U can choose the wrong magnetic order, or give one to a crystal that really has none."], "caution": "Some of these results are doubtful; see the notes after them.", "structure": {"cell": {"a": 11.69, "b": 9.978, "c": 9.029, "beta": 97.47}, "sites": [["Sr", "4e", 0.153, 0.1495, 0.6662], ["Sr", "4e", 0.189, 0.727, 0.3382], ["Sr", "4e", 0.494, 0.6155, 0.6957], ["Ni", "2a", 0, 0, 0], ["Ni", "4e", 0.3244, 0.1094, 0.3739], ["P", "4e", 0.043, 0.0678, 0.2889], ["P", "4e", 0.2873, 0.0739, 0.9911], ["P", "4e", 0.374, 0.6011, 0.0625], ["O", "4e", 0.0215, 0.1558, 0.1428], ["O", "4e", 0.0562, 0.5767, 0.7298], ["O", "4e", 0.0633, 0.5824, 0.1308], ["O", "4e", 0.1515, 0.1172, 0.3873], ["O", "4e", 0.1651, 0.0203, 0.9343], ["O", "4e", 0.2948, 0.7073, 0.1155], ["O", "4e", 0.296, 0.1296, 0.1494], ["O", "4e", 0.3152, 0.1882, 0.8846], ["O", "4e", 0.3441, 0.045, 0.6025], ["O", "4e", 0.3572, 0.6019, 0.8883], ["O", "4e", 0.3737, 0.5384, 0.4701], ["O", "4e", 0.4985, 0.6321, 0.1322]], "relaxed_in": "r²SCAN+U (U = 2.4 eV on Ni)", "starting_structure": "a measured one from the Crystallography Open Database"}, "values": {"curie_temperature_K": null, "mean_field_temperature_K": null, "curie_weiss_temperature_K": -1.6, "model_keeps_the_order": false, "magnon_bandwidth_meV": null, "mean_spins_with_what_they_induce_μB": {"Ni1": 2.0, "Ni2": 2.0}, "chief_couplings": [{"pair": "Ni1–Ni2", "distance_Å": 4.86, "neighbours": 2, "spins": "opposed", "J_meV": 0.07}, {"pair": "Ni1–Ni2", "distance_Å": 5.66, "neighbours": 2, "spins": "opposed", "J_meV": -0.43}, {"pair": "Ni1–Ni2", "distance_Å": 7.29, "neighbours": 2, "spins": "opposed", "J_meV": 0.0}, {"pair": "Ni2–Ni2", "distance_Å": 4.94, "neighbours": 1, "spins": "parallel", "J_meV": -0.13}, {"pair": "Ni2–Ni2", "distance_Å": 5.32, "neighbours": 2, "spins": "parallel", "J_meV": 0.11}, {"pair": "Ni2–Ni2", "distance_Å": 7.01, "neighbours": 2, "spins": "parallel", "J_meV": 0.0}, {"pair": "Ni1–Ni1", "distance_Å": 6.73, "neighbours": 4, "spins": "parallel", "J_meV": 0.0}]}, "ground_state": {"method": "r²SCAN+U", "program": "dft", "energy_above_hull_meV_per_atom": 0, "magnetic_order": "ferrimagnetic", "kind_of_order_is_decided_in_this_method": false}, "notes_on_the_results": {"notes": ["They are fitted to E = −Σ J e·e over pairs of unit vectors, so a positive J favours parallel spins. There are 7 couplings, out to 7.3 Å, which take in those of longer bonds. The fit misses the energies by 0.00 meV per spin, where those energies span 0.72 meV per spin.", "All of one atom's couplings add up to: Ni1 +0.71, Ni2 +0.44 meV. In such a sum each counts as positive where it favours this order. In the model, parallel spins lie 0.47 meV per spin above this order, with the structure held.", "Cooled in UppASD, the model ends in another collinear order, 0.09 meV per spin below this order. That gain is 24.8% of the cooled state's energy. In that state the Ni2–Ni2 pairs at 4.94 Å that are parallel in this order have a mean cosine of −1.00, and the Ni2–Ni2 pairs at 7.01 Å that are parallel in this order have a mean cosine of −1.00.", "In a classical Monte Carlo (UppASD) the cooled state orders at 0.82 K, against 2.7 K in mean field. Since that state isn't the collinear order that was calculated, neither of its temperatures is given as a value. In a ferrimagnet the Curie–Weiss temperature describes only the susceptibility far above the transition, and says little about the transition itself.", "The remaining notes are on the crystal's structure and ground state.", "The magnetic order is undecided, since the lowest states are too close to rank with confidence.", "The gap depends on the order: in r²SCAN+U and on the same k-points, another state, with opposed spins and no net moment, has a gap that is 0.06 eV wider."]}, "run_times": {"this_property": ["r²SCAN+U single point, 12 runs (spin-polarised): from 39 s (78 atoms, 12 k-points) to 1.8 min (156 atoms, 9 k-points) on 16 vCPUs (AMD EPYC), summing to 13 min.", "UppASD, classical Heisenberg Monte Carlo temperature scan with the model's ground state (6 spins and 26 couplings per cell, supercells of some thousands of spins): 36 s on 16 vCPUs (Intel Xeon).", "Together these used 3.7 vCPU-hours."]}}